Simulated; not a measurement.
{"formula": "Ti8CoCu3", "space_group": "P4/mmm", "property": "electric field gradients and quadrupole couplings", "method": {"name": "r²SCAN", "program": "dft", "known_error": "In our tests on 74 crystals, none a known magnet or with a U, 83 quadrupole couplings lay typically 10% from the measured ones, but small ones can be far off, and in four salts with nearly degenerate d orbitals Fe's Mössbauer splittings were mostly 1.6 to 3 times too large."}, "notes": ["The gradients are for atoms at rest. Vzz is the tensor's principal value of largest size. A coupling is the size of eQVzz/h, for the isotope's tabulated quadrupole moment Q (Stone, IAEA, INDC(NDS)-0833, 2021). A site's number counts its element's sites in the structure's order.", "The gradients are those of the magnetic state, whose order, uneven filling of the orbitals or slight distortion can give a site a gradient or an asymmetry that the structure's symmetry forbids. Where it makes a site's atoms differ, the largest is given. An NQR line leaves out the hyperfine field of that order, which would split it.", "The remaining notes are on the crystal's structure and ground state.", "r²SCAN puts the magnetic metals Cr, Fe and Co too low in energy beside many of their compounds, so one that has been made can seem unstable, most of all where that element is among its competing phases.", "r²SCAN can give a metal moments that are too large, or that the real one lacks, and can choose the wrong order."], "caution": "Some of these results are doubtful; see the notes after them.", "values": {"sites": {"Ti1": {"Vzz_1e21_V_per_m2": 0.84, "asymmetry": 0.0, "isotope": "49Ti", "quadrupole_coupling_size_MHz": 5.0, "highest_NQR_line_MHz": 1.07}, "Ti2": {"Vzz_1e21_V_per_m2": -0.29, "asymmetry": 0.0, "isotope": "49Ti", "quadrupole_coupling_size_MHz": 1.72, "highest_NQR_line_MHz": 0.368}, "Ti3": {"Vzz_1e21_V_per_m2": 0.43, "asymmetry": 0.0, "isotope": "49Ti", "quadrupole_coupling_size_MHz": 2.57, "highest_NQR_line_MHz": 0.551}, "Ti4": {"Vzz_1e21_V_per_m2": -0.08, "asymmetry": 0.0, "isotope": "49Ti", "quadrupole_coupling_size_MHz": 0.451, "highest_NQR_line_MHz": 0.097}, "Co": {"Vzz_1e21_V_per_m2": -0.38, "asymmetry": 0.0, "isotope": "59Co", "quadrupole_coupling_size_MHz": 3.9, "highest_NQR_line_MHz": 0.835}, "Cu1": {"Vzz_1e21_V_per_m2": -4.19, "asymmetry": 0.0, "Vzz_axis": "along c", "isotope": "63Cu", "quadrupole_coupling_size_MHz": 22.3, "highest_NQR_line_MHz": 11.2}, "Cu2": {"Vzz_1e21_V_per_m2": -3.99, "asymmetry": 0.0, "Vzz_axis": "along c", "isotope": "63Cu", "quadrupole_coupling_size_MHz": 21.2, "highest_NQR_line_MHz": 10.6}}}, "structure": {"cell": {"a": 2.947, "c": 20.743}, "sites": [["Ti", "2g", 0, 0, 0.1633], ["Ti", "2g", 0, 0, 0.3276], ["Ti", "2h", 0.5, 0.5, 0.0731], ["Ti", "2h", 0.5, 0.5, 0.4181], ["Co", "1a", 0, 0, 0], ["Cu", "1b", 0, 0, 0.5], ["Cu", "2h", 0.5, 0.5, 0.2455]], "relaxed_in": "r²SCAN", "starting_structure": "a calculated one, made by putting other elements into a structure from the Materials Project or the Crystallography Open Database and relaxing it with the learned potential PET-OMat"}, "ground_state": {"method": "r²SCAN", "program": "dft", "energy_above_hull_meV_per_atom": 6, "magnetic_order": "antiferromagnetic", "kind_of_order_is_decided_in_this_method": false}, "notes_on_the_results": {"notes": ["By Löwdin's projections, Cu1's d orbitals hold 9.67 electrons, and dxy + dx²−y² − (dxz + dyz)/2 − dz² is −0.02, with z along the axis of Vzz; Cu2's d orbitals hold 9.67 electrons, and dxy + dx²−y² − (dxz + dyz)/2 − dz² is −0.02, with z along the axis of Vzz. These counts move charge from anions to cations, so they compare only between sites with like neighbours, and to about 0.03 electron. A positive imbalance makes Vzz more positive, but uneven p orbitals, which aren't counted, often outweigh it.", "At Ti1, Ti2, Ti3, Ti4 and Co, a coarser mesh of k-points may change the gradient by up to a quarter, or by 0.04 × 10²¹ V/m² where it is small.", "The remaining notes are on the crystal's structure and ground state.", "The magnetic order is undecided, since the lowest states are too close to rank with confidence."]}, "run_times": {"this_property": ["r²SCAN single point with electric field gradients, 2 runs (24 atoms, spin-polarised): 66 s (288 k-points) and 96 s (512 k-points) on 16 vCPUs (AMD EPYC).", "r²SCAN single point (24 atoms, 288 k-points, spin-polarised): 81 s on 16 vCPUs (AMD EPYC).", "Together these used 65 vCPU-minutes."]}}